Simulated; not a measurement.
{"formula": "Zr3Zn3Al2", "space_group": "Cmcm", "property": "orbital make-up of the electronic states", "method": {"name": "r²SCAN, with Löwdin's projections of the states", "program": "our DFT code", "known_error": "In our tests on 61 crystals, our DFT code and VASP agreed within 0.05 eV on a centre and 1 point on a share nine times in ten, but another choice of orbitals often changes a share by 10 to 60% of itself, and typically moves a centre by 0.1 eV, or by 0.3 for an early metal's d and 0.7 for a metal's p."}, "notes": ["Our DFT code projects the states on free atoms' orbitals, made orthogonal by Löwdin's method, and our own script averages over energy, so counts and shares are approximate.", "A shell's centre is the mean energy of the middle 80% of its filled states, over all its element's atoms, and its marks are the means around their 10% and 90% points. Its count includes its share of the bonds, so a formally empty shell has one too.", "In our tests against measurement (in arXiv:1505.05245 and arXiv:2007.11150), r²SCAN put the d states of Zn and Cd 1.6 to 3.2 eV too high.", "Energies are from the Fermi level, and states are counted down to −17 eV. A shell may have gaps between its marks, so its centre is a mean and needn't be a level. Weight in a distant band can pull a mark far out, and the centre too.", "Densities of states are of both spins, and are converged to about 5%, except beside narrow peaks and in dips. Those at the Fermi level are averaged over about 0.1 eV, so beside a steep edge they take in its tail.", "The rest of the states lies in shells that aren't named, such as most elements' outer s, or in no orbital, as between the atoms. Most metals' empty p shells aren't projected on, so their neighbours' counts and shares take in part of that weight."], "values": {"filled_shells": {"Zr 4d": {"electrons_per_atom": 3.3, "centre_eV": -1.51, "lower_mark_eV": -5.0, "upper_mark_eV": -0.3}, "Zn 3d": {"electrons_per_atom": 9.9, "centre_eV": -7.4, "lower_mark_eV": -7.8, "upper_mark_eV": -7.1}, "Al 3p": {"electrons_per_atom": 2.9, "centre_eV": -2.7, "lower_mark_eV": -6.6, "upper_mark_eV": -0.7}}, "states_at_the_fermi_level_per_eV_per_atom": 0.6, "mean_states_per_eV_per_atom_in_ranges_from_the_fermi_level": {"−1.5 to 0 eV": 0.8, "−0.3 to 0 eV": 0.47, "0 to 0.3 eV": 0.62, "0 to 1.5 eV": 0.45}, "shares_at_the_fermi_level_percent": {"Zr 4d": 78, "Al 3p": 11, "Zn 3d": 2, "the rest": 10}, "states_at_the_fermi_level_per_eV_per_atom_of_its_element": {"Zr 4d": 1.25, "Zn 3d": 0.026, "Al 3p": 0.26}}, "structure": {"cell": {"a": 4.064, "b": 10.345, "c": 13.627}, "sites": [["Zr", "4c", 0, 0.1445, 0.25], ["Zr", "8f", 0, 0.4304, 0.121], ["Zn", "4c", 0, 0.8563, 0.25], ["Zn", "8f", 0, 0.1049, 0.0401], ["Al", "8f", 0, 0.283, 0.596]], "relaxed_in": "r²SCAN", "starting_structure": "a calculated one from the Alexandria database"}, "ground_state": {"method": "r²SCAN", "program": "our DFT code", "energy_above_hull_meV_per_atom": 52, "magnetic_order": "none"}, "notes_on_the_results": {"notes": ["Within 1.5 eV of the Fermi level the density of states, per eV and atom and averaged over about 0.1 eV, is highest (1.13) at −0.45 eV. It stays above half of that from −1.73 to −0.28 eV, which reaches beyond those 1.5 eV. Within 1.5 eV of the Fermi level it is lowest (0.26) at +1.05 eV."]}, "run_times": {"this_property": ["Our DFT code, r²SCAN single point with density of states (16 atoms, 243 k-points, 1,445-point k-mesh for the density of states): 39 s on 16 vCPUs (AMD EPYC)."]}}